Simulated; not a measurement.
{"material": "amorphous SiO₂/largely crystalline HfO₂ with an oxide layer of 50% In and 50% Nb, at 10.9×10¹⁴ cations/cm²", "family": "thinner and thicker dipole layers between amorphous silica and largely crystalline hafnia", "design": {"dopant": "Nb", "codopant": "In", "share": 50, "cations": 12}, "added_cations_1e14_per_cm2": {"In": 5.44, "Nb": 5.44}, "method": "Learned potentials made this structure. NEP89 quenched the two films, and PET-MAD relaxed them, and then, with every mass set to 25 u, melted the middle of the stack at 5000 K, held it at 3200 K for 4.5 ps, cooled it to 1400 K in 9 ps and then to 100 K, and relaxed it. r²SCAN at 500 eV (PAW, Γ point, dipole correction) then relaxed it for up to 12 steps, towards 0.12 eV/Å. Atoms tagged 0 stayed where the potentials put them, and those tagged 2 moved as one body. The undoped stacks' and crystalline oxides' values were calculated beforehand in the DFT code, with the same PAW files. A threshold shift is the vacuum step of a blank, which is the same stack with a layer of HfO₂, less this stack's. The blank's layer has as many cations as this one. What HSE06 adds to the blank is taken from a blank with eight. No cell was tested for whether bonds still join the silica to the hafnia.", "check_against_measurements": "At this dose the method failed its check. With La, Al and Y, mean shifts from the blank were 0.37 V off, where predicting no shift gives 0.29, though the three came out in the measured order. From the stack with no layer, which wasn't the check's zero, they were 0.20 V off. The measured values were interpolated or scaled from other doses, and the other elements and quantities are unchecked at this one. No measured shift was compared for In. No measured shift was compared for Nb.", "limits": "There is no silicon channel, gate metal or fixed charge, and the layer was put at the interface by hand. The potentials have no explicit long-range electrostatics. PET-MAD's energies favour large dipoles more than r²SCAN's do, so it probably exaggerates differences between layers. The slab's free faces can set its gap. The melt's height is fixed by an assumed volume for each oxide, which the added thickness mostly repeats.", "note": "This is one small glass. Its step scatters from glass to glass by 0.6 to 1.2 V, depending on the layer, so only the mean of many is a prediction. A state's shares are as the DFT code divides it among the atoms, and another division would give other shares.", "zero_of_the_shifts": "The blank only adds HfO₂ to HfO₂, which should shift nothing, yet its vacuum step lies 0.41 ± 0.05 V from that of the stack with no layer, for an unknown cause. So the zero of these shifts is unsure by about that much, and those from the blank were mostly more negative than the measured ones. This layer's mean shift is negative from the blank and positive from the stack with no layer, so the calculation doesn't show which way it moves a threshold.", "threshold_shift_of_all_cells_V": {"mean": -0.185, "standard_error": 0.071, "cells": 127, "mean_from_the_stack_with_no_layer": 0.226}, "r2SCAN": {"vacuum_step_hafnia_less_silica_eV": -1.724, "slab_gap_eV": 3.507, "highest_filled_state_shares": {"O": 0.96, "Si": 0.01, "Hf": 0.0, "Nb": 0.01, "In": 0.02}, "lowest_empty_state_shares": {"O": 0.37, "Si": 0.0, "Hf": 0.03, "Nb": 0.47, "In": 0.13}, "threshold_shift_V": 0.287, "largest_force_left_eV_per_angstrom": 0.272, "dopants": {"In": {"effective_coordination_number": 4.47, "oxygen_bond_angstrom": 2.098, "share_of_its_oxygens_on_Si": 0.42, "share_of_its_oxygens_on_Hf": 0.25}, "Nb": {"effective_coordination_number": 4.71, "oxygen_bond_angstrom": 1.934, "share_of_its_oxygens_on_Si": 0.12, "share_of_its_oxygens_on_Hf": 0.44}}, "Si_O_Si_bridges": 42, "oxygens_on_one_Si": 12, "O_O_bonds": 0}, "structure_from_the_learned_potentials": {"cell_angstrom": [10.5, 10.5, 31.0], "elements": "O O O O Si O Si O O O O O Si O O Si Si Si O Si Si O O O Si O Si O O Si O O O Si O O O O O Si Si O O Si O O O O O Si Si O O O O O O Si Si O Si O O O Si Si O O Si O O Si O Hf Hf O O O O O O O O O O O O Hf O O Hf Hf O O O Hf Hf O O Hf O Hf Hf O Hf Hf Hf Hf O O Hf O Hf O O O O O O O O O O Hf O O O O Hf Hf Hf Hf O O O O Hf O Hf O O Hf O O O O O O Nb O O O O O O In O In In In In In O O Nb O O O Nb O O O O Nb Nb O O Nb O O", "tags": "010011110010000101000110111100010010000011101100100010111111000110101101212112222211122112221222111211121121112222121111211121222112122222212111111111111111111111111111111111111111", "positions_angstrom": [[7.958, 3.794, 7.802], [6.063, 8.412, 10.235], [5.118, 6.359, 5.501], [9.864, 5.05, 6.251], [2.93, 9.658, 9.792], [0.79, 2.8, 9.943], [5.946, 4.13, 11.336], [3.078, 8.941, 11.291], [9.252, 0.925, 7.953], [0.346, 1.408, 5.82], [1.162, 4.628, 12.366], [6.62, 9.999, 7.815], [1.799, 3.466, 8.764], [5.679, 4.941, 7.59], [5.818, 0.955, 5.642], [9.368, 7.34, 12.389], [1.825, 1.175, 6.497], [3.137, 9.368, 12.897], [1.164, 7.209, 6.708], [4.845, 2.131, 6.193], [5.746, 4.946, 5.958], [6.173, 3.601, 9.836], [5.999, 0.973, 11.827], [1.703, 10.051, 6.503], [0.915, 1.301, 10.579], [10.03, 7.789, 18.216], [6.773, 7.06, 10.873], [5.954, 1.743, 14.39], [5.318, 7.782, 7.831], [0.31, 5.913, 7.282], [3.46, 8.271, 6.156], [2.315, 0.62, 10.13], [8.858, 8.914, 8.982], [5.643, 9.071, 8.764], [5.89, 5.766, 11.306], [2.117, 8.838, 8.582], [7.311, 4.863, 5.493], [4.976, 3.59, 5.441], [1.847, 2.175, 7.785], [2.095, 8.552, 6.983], [9.139, 7.382, 9.487], [10.235, 0.596, 14.55], [7.93, 0.945, 10.168], [9.296, 1.217, 6.323], [7.266, 3.271, 11.959], [3.11, 3.863, 9.583], [4.357, 10.012, 9.082], [9.771, 6.56, 8.308], [7.736, 6.594, 9.669], [6.4, 3.652, 8.274], [5.002, 7.804, 6.231], [8.697, 2.614, 5.747], [9.985, 7.26, 10.864], [8.28, 0.032, 5.774], [8.368, 1.245, 12.87], [9.742, 8.731, 13.033], [1.325, 4.749, 14.97], [9.01, 0.05, 9.287], [5.628, 0.5, 13.34], [9.884, 6.149, 13.37], [6.719, 10.214, 6.178], [3.318, 1.574, 5.92], [5.481, 2.404, 7.703], [0.918, 1.583, 12.177], [1.067, 0.9, 13.652], [8.514, 4.124, 6.305], [10.332, 0.181, 10.204], [6.064, 8.851, 5.553], [7.456, 1.603, 11.577], [10.107, 9.491, 20.171], [1.253, 4.799, 8.015], [0.241, 4.781, 13.678], [6.203, 2.478, 23.735], [8.61, 9.597, 21.487], [7.668, 2.476, 25.128], [4.652, 9.485, 19.816], [7.251, 6.022, 20.0], [0.95, 5.978, 23.738], [0.951, 9.483, 23.735], [0.953, 2.481, 23.745], [8.926, 9.491, 23.537], [3.714, 7.732, 25.494], [7.562, 0.922, 21.575], [9.62, 4.12, 18.173], [7.817, 2.218, 16.464], [6.52, 4.224, 25.557], [3.678, 9.492, 23.539], [0.815, 0.616, 20.038], [4.982, 2.578, 20.056], [3.713, 4.23, 25.505], [5.09, 7.726, 24.028], [7.673, 5.975, 25.127], [6.886, 7.8, 18.156], [1.276, 7.731, 25.547], [8.929, 2.479, 23.546], [5.084, 0.728, 24.027], [6.108, 4.323, 20.008], [2.064, 6.244, 19.642], [2.082, 9.303, 19.641], [10.334, 0.731, 24.03], [7.52, 4.071, 21.47], [6.213, 7.784, 20.15], [3.371, 9.425, 21.412], [6.526, 7.726, 25.553], [3.39, 5.981, 21.364], [6.044, 0.736, 20.121], [7.673, 9.48, 25.124], [3.542, 2.489, 21.446], [10.102, 0.788, 21.88], [2.307, 0.786, 21.481], [2.423, 5.978, 25.124], [6.2, 9.478, 23.738], [2.421, 2.48, 25.132], [8.96, 4.23, 25.501], [2.328, 4.034, 20.936], [1.269, 0.728, 25.556], [4.838, 0.659, 21.831], [7.224, 9.578, 19.953], [10.089, 5.957, 20.03], [0.434, 2.3, 16.749], [8.96, 0.728, 25.502], [10.048, 7.662, 21.912], [4.762, 4.35, 21.861], [8.683, 5.923, 21.48], [6.517, 0.728, 25.553], [1.998, 10.041, 16.864], [3.711, 0.731, 25.501], [1.272, 4.232, 25.559], [10.338, 7.731, 24.025], [8.893, 2.534, 21.43], [0.667, 7.736, 20.19], [10.337, 4.228, 24.033], [4.451, 6.079, 16.221], [8.927, 5.981, 23.541], [8.965, 7.732, 25.494], [3.68, 5.976, 23.541], [2.422, 9.483, 25.122], [3.678, 2.483, 23.546], [5.085, 4.225, 24.032], [10.018, 4.244, 21.945], [6.202, 5.974, 23.742], [0.776, 4.431, 19.492], [7.556, 7.793, 21.678], [8.874, 9.294, 16.076], [1.716, 9.925, 13.416], [6.313, 7.563, 15.589], [7.719, 7.354, 12.165], [5.218, 0.761, 18.165], [4.587, 8.199, 15.678], [4.683, 5.957, 19.735], [4.785, 7.69, 21.78], [9.712, 3.62, 14.058], [2.543, 1.129, 18.882], [6.441, 9.721, 13.88], [4.555, 10.002, 16.15], [2.764, 3.854, 11.584], [3.677, 2.86, 16.355], [7.865, 2.903, 14.249], [8.477, 9.89, 14.007], [0.085, 0.067, 16.516], [3.341, 6.017, 17.973], [5.44, 1.743, 16.385], [1.931, 4.424, 17.788], [3.673, 8.091, 17.497], [8.502, 7.796, 17.238], [3.684, 8.209, 13.95], [6.579, 4.42, 14.984], [4.071, 0.162, 13.166], [8.973, 2.438, 17.962], [9.793, 0.703, 18.333], [8.288, 6.112, 16.457], [4.661, 3.645, 12.15], [2.232, 7.721, 21.665], [1.884, 3.233, 16.014], [3.404, 10.147, 18.071], [7.656, 2.379, 19.411], [1.934, 1.974, 14.502], [6.391, 5.566, 16.343], [10.483, 2.536, 19.979], [6.169, 4.507, 17.884]]}, "structure_after_r2SCAN": {"cell_angstrom": [10.5, 10.5, 31.0], "elements": "O O O O Si O Si O O O O O Si O O Si Si Si O Si Si O O O Si O Si O O Si O O O Si O O O O O Si Si O O Si O O O O O Si Si O O O O O O Si Si O Si O O O Si Si O O Si O O Si O Hf Hf O O O O O O O O O O O O Hf O O Hf Hf O O O Hf Hf O O Hf O Hf Hf O Hf Hf Hf Hf O O Hf O Hf O O O O O O O O O O Hf O O O O Hf Hf Hf Hf O O O O Hf O Hf O O Hf O O O O O O Nb O O O O O O In O In In In In In O O Nb O O O Nb O O O O Nb Nb O O Nb O O", "tags": "010011110010000101000110111100010010000011101100100010111111000110101101212112222211122112221222111211121121112222121111211121222112122222212111111111111111111111111111111111111111", "positions_angstrom": [[7.958, 3.794, 7.802], [6.071, 8.443, 10.231], [5.118, 6.359, 5.501], [9.864, 5.05, 6.251], [2.907, 9.708, 9.742], [0.652, 2.828, 9.813], [5.888, 4.184, 11.313], [3.043, 9.064, 11.255], [9.252, 0.925, 7.953], [0.346, 1.408, 5.82], [1.196, 4.875, 12.182], [6.62, 9.999, 7.815], [1.799, 3.466, 8.764], [5.679, 4.941, 7.59], [5.818, 0.955, 5.642], [9.353, 7.481, 12.339], [1.825, 1.175, 6.497], [3.104, 9.576, 12.817], [1.164, 7.209, 6.708], [4.845, 2.131, 6.193], [5.746, 4.946, 5.958], [6.115, 3.631, 9.822], [5.944, 1.081, 11.761], [1.703, 10.051, 6.503], [0.869, 1.365, 10.479], [10.003, 8.157, 17.88], [6.763, 7.091, 10.865], [5.982, 1.961, 14.29], [5.318, 7.782, 7.831], [0.31, 5.913, 7.282], [3.46, 8.271, 6.156], [2.23, 0.654, 9.974], [8.858, 8.914, 8.982], [5.643, 9.071, 8.764], [5.869, 5.814, 11.308], [2.117, 8.838, 8.582], [7.311, 4.863, 5.493], [4.976, 3.59, 5.441], [1.847, 2.175, 7.785], [2.095, 8.552, 6.983], [9.133, 7.385, 9.473], [10.205, 0.86, 14.35], [7.819, 0.957, 10.058], [9.296, 1.217, 6.323], [7.259, 3.347, 11.861], [3.077, 3.777, 9.652], [4.357, 10.012, 9.082], [9.771, 6.56, 8.308], [7.734, 6.598, 9.679], [6.4, 3.652, 8.274], [5.002, 7.804, 6.231], [8.697, 2.614, 5.747], [9.984, 7.317, 10.84], [8.28, 0.032, 5.774], [8.361, 1.327, 12.69], [9.69, 8.91, 12.916], [1.381, 4.993, 14.765], [8.97, 0.056, 9.278], [5.525, 0.733, 13.301], [9.898, 6.337, 13.34], [6.719, 10.214, 6.178], [3.318, 1.574, 5.92], [5.481, 2.404, 7.703], [1.105, 1.788, 12.049], [1.092, 1.098, 13.543], [8.514, 4.124, 6.305], [10.226, 0.256, 10.288], [6.064, 8.851, 5.553], [7.39, 1.679, 11.444], [10.152, 9.842, 19.835], [1.253, 4.799, 8.015], [0.279, 4.98, 13.498], [6.193, 2.856, 23.339], [8.622, 9.961, 21.099], [7.658, 2.853, 24.732], [4.673, 9.863, 19.425], [7.264, 6.377, 19.59], [0.94, 6.356, 23.342], [0.94, 9.86, 23.339], [0.942, 2.859, 23.349], [8.916, 9.869, 23.141], [3.704, 8.11, 25.098], [7.574, 1.281, 21.209], [9.68, 4.522, 17.854], [7.914, 2.596, 16.178], [6.51, 4.601, 25.161], [3.667, 9.87, 23.142], [0.845, 0.96, 19.63], [5.004, 2.944, 19.68], [3.702, 4.608, 25.109], [5.08, 8.104, 23.632], [7.662, 6.353, 24.731], [6.864, 8.166, 17.8], [1.265, 8.108, 25.151], [8.918, 2.857, 23.15], [5.074, 1.106, 23.631], [6.127, 4.671, 19.64], [2.091, 6.614, 19.263], [2.112, 9.661, 19.297], [10.324, 1.109, 23.634], [7.532, 4.444, 21.096], [6.222, 8.147, 19.778], [3.383, 9.801, 21.018], [6.515, 8.104, 25.157], [3.403, 6.35, 20.978], [6.073, 1.097, 19.728], [7.662, 9.857, 24.728], [3.567, 2.86, 21.068], [10.114, 1.168, 21.484], [2.334, 1.187, 21.055], [2.412, 6.356, 24.728], [6.189, 9.855, 23.342], [2.411, 2.857, 24.736], [8.95, 4.608, 25.105], [2.353, 4.418, 20.603], [1.258, 1.106, 25.16], [4.844, 1.029, 21.444], [7.24, 9.931, 19.582], [10.108, 6.348, 19.677], [0.447, 2.592, 16.552], [8.949, 1.105, 25.106], [10.043, 8.034, 21.54], [4.792, 4.73, 21.475], [8.678, 6.291, 21.088], [6.507, 1.106, 25.157], [2.002, 10.193, 16.532], [3.7, 1.109, 25.105], [1.262, 4.61, 25.163], [10.327, 8.109, 23.629], [8.897, 2.884, 21.023], [0.696, 8.104, 19.837], [10.326, 4.605, 23.637], [4.573, 6.415, 15.855], [8.917, 6.359, 23.145], [8.954, 8.11, 25.098], [3.67, 6.354, 23.145], [2.411, 9.86, 24.726], [3.667, 2.861, 23.15], [5.074, 4.602, 23.636], [10.04, 4.604, 21.526], [6.191, 6.352, 23.346], [0.782, 4.813, 19.192], [7.557, 8.146, 21.294], [8.837, 9.566, 15.817], [1.667, 10.085, 13.339], [6.549, 7.765, 15.276], [7.703, 7.44, 12.145], [5.315, 1.159, 17.8], [4.797, 8.506, 15.402], [4.706, 6.279, 19.339], [4.787, 8.061, 21.379], [9.815, 3.754, 13.809], [2.572, 1.45, 18.399], [6.274, 9.89, 13.83], [4.576, 10.287, 15.907], [2.693, 3.734, 11.652], [3.766, 3.346, 16.029], [7.96, 3.056, 14.009], [8.355, 10.044, 13.824], [0.086, 0.257, 16.281], [3.387, 6.329, 17.585], [5.638, 2.504, 16.301], [1.98, 4.73, 17.512], [3.812, 8.37, 17.172], [8.476, 8.04, 16.909], [3.725, 8.426, 13.815], [6.65, 4.67, 14.557], [3.965, 0.429, 13.058], [9.132, 2.803, 17.633], [9.799, 0.989, 18.041], [8.338, 6.278, 16.244], [4.628, 3.68, 12.146], [2.244, 8.082, 21.307], [1.94, 3.516, 15.809], [3.472, 10.456, 17.648], [7.734, 2.741, 19.065], [1.983, 2.17, 14.374], [6.479, 5.804, 15.921], [10.516, 2.883, 19.573], [6.141, 4.649, 17.451]]}, "run_times": ["melt and quench of 2 cells with the learned potential PET-MAD, 64 runs (180 atoms): 2,372 to 5,645 s each on 4 vCPUs (AMD EPYC, Intel Xeon).", "r²SCAN relaxation, 128 runs (180 atoms): 135 to 1,018 s each on 16 vCPUs (AMD EPYC, Intel Xeon).", "HSE06 single point, 4 runs (180 atoms): 771 to 895 s each on 16 vCPUs (AMD EPYC)."]}